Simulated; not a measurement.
{"property": "binding of a point defect to a dislocation", "host": "GaP", "host_structure": "zinc-blende", "dislocation": "Lomer edge dislocation", "burgers_vector": "1/2⟨110⟩, 3.86 Å long", "line": "⟨110⟩", "glide_plane": "{001}", "core": "P core", "form": "5/7 ring (rings as seen along the line)", "defect": "Ti in place of Ga", "series": ["Substitutes for Ga, and its vacancy, at the Lomer edge dislocation (P core) in GaP, by defect", "Ti in place of Ga at the dislocations of GaP, by dislocation"], "definition": "The defect's energy in the perfect crystal less that at its best place found at the core, each over the same cell without it, so that a positive value means attraction. The defect is defined by the atoms added and removed, and may take any shape. The main value has the Fermi level at the middle of each method's own gap, and on each side the charge that HSE06 makes stable there, among those found. The cores' own bands keep their filling.", "cell": "A periodic cell of 560 atoms, 15.4 Å long along the line, has two straight dislocations of opposite sign. Each lies 19 Å from the nearest other, and the cell was strained to cancel its mean stress, except along the line. The two cores are chemically unlike, and can carry opposite charges, which shifts each one's electrostatic potential. One dislocation takes the defect.", "method": "Plane-wave PAW DFT in our DFT code, at 0 K, with no vibrations or spin–orbit coupling. Every run has a cutoff of 330 eV (the middle of its fade, and below the program's default for many elements) and Gaussian smearing of 0.01 eV. r²SCAN relaxed the structures, at its own lattice. The values in HSE06 and a dielectric-dependent r²SCAN hybrid (10.7% exact exchange, which is 1/ε∞ in r²SCAN) are single points on those. Each supercell's energy follows our DFT code's search for lower electronic states, magnetic ones included. The reference is a perfect supercell of 576 atoms with the same length along the line. Forces are under 0.02 eV/Å, at the k-point (¼, ¼, ¼). Charged cells have Kumagai and Oba's correction, with r²SCAN's static permittivity (a mean of 11.4), and the two cells are aligned by the potential at the atoms farthest from the cores. A charge counts only where our own test finds its carriers bound to the defect, and not spread through the cell or along a core. A carrier that only a hybrid's own relaxation would trap is missed.", "search": "At the core the learned potential PET-MAD made 56 relaxations, from unlike sites and from random leaps. At each charge of the main search another learned potential relaxed 36 starts. DFT relaxed 13 structures: the lowest of those and some sites picked for their strain or bonding, and at other charges its own lowest and some with a bond opened. The perfect crystal was searched likewise, with 3 in DFT.", "known_errors": "This kind of calculation missed its small check against measurements. In Si, r²SCAN binds neutral O 44% and neutral B 90% more strongly than measured, and neutral Au 53% more weakly, though measurements average over sites. A weaker check of sites, mostly against images of nitride alloys, passed with 9 of 10: in eight cases in GaN, AlN and diamond (four from one experiment) r²SCAN puts the solute on the observed side of the core, as its size alone would, and in GaN it picks the dislocation that gathers more Al, but not the one that gathers more Mg. Binding energies in other hosts, and the charge levels, are unchecked. In 15 repeats, a cell with 1.8 times the atoms changed r²SCAN's binding by 0.025 eV (3%) on average, and by up to 0.08 eV (20%) for a charged dopant in GaAs. In 5, a longer line changed it by 0.016 eV (1%) on average. In 29 random cases, two searches from different seeds, one twice as wide and neither with exchanges of atoms, gave main values within 0.05 eV in 25. For a vacancy and an interstitial in SiC they differed by 0.6 and 0.7 eV (19 and 66%). In 6 cases the energy at some charge differed by over 0.1 eV, so the other charges and the levels are less sure. On 67 bindings in 14 semiconductors, r²SCAN in VASP differed by 0.024 eV (2%) on average, and at most by 0.18 eV (43%), for Cu in InP. That leaves out five in which VASP ended in another spin state, and those in which it gave no value. In 58 tests of r²SCAN, PBEsol and RPBE on small cells, these settings gave forces within 0.5% of those at 600 eV with the default cores.", "doubts": ["A charged defect's binding here includes the electrostatic potential of a charged line, which depends on the distance to the other core, and in a real crystal on its screening.", "Some of these results are doubtful; see the notes after them."], "charge": {"at_the_core": -1, "in_the_perfect_crystal": 0}, "binding_energy_eV": {"r²SCAN": 0.95, "HSE06": 0.93, "dielectric-dependent r²SCAN hybrid": 1.04}, "agreement": "All find attraction. They span 0.11 eV, or 11% of their mean size.", "by_charge": {"+1": {"r²SCAN at the core": "4 P at 2.37–2.48 Å, 0.0 μB, but not stable while the clean core is neutral, so the core itself may hold these carriers", "r²SCAN in the perfect crystal": "4 P at 2.39 Å, 0.0 μB"}, "0": {"r²SCAN at the core": "4 P at 2.47–2.58 Å, 1.0 μB", "r²SCAN in the perfect crystal": "4 P at 2.42 Å, 1.0 μB", "binding_eV": {"r²SCAN": 0.54, "HSE06": 0.54}}, "−1": {"r²SCAN at the core": "4 P at 2.50–2.61 Å, 2.0 μB", "r²SCAN in the perfect crystal": "4 P at 2.43–2.44 Å, 2.0 μB", "binding_eV": {"r²SCAN": 1.3, "HSE06": 1.37}}}, "charge_levels": {"about": "Transitions between the charges that count, in eV above the perfect crystal's valence edge, so with no shallow, hydrogen-like ones. HSE06 has only the charges that r²SCAN makes stable, or nearly so, in or near its gap, at the core or in the crystal. The core's are given only within the window in which the clean core stays neutral, as judged by the clean array's bands and by opening a bond to trap two carriers.", "r²SCAN": {"crystal's_gap": 1.85, "in_the_perfect_crystal": {"+1/0": 0.57, "0/−1": 1.27}, "window": [0.34, 1.14], "at_the_core": {"0/−1": 0.52}, "binding_eV_with_the_Fermi_level_at_the_window's_ends": [0.34, 1.17]}, "HSE06": {"crystal's_gap": 2.23, "in_the_perfect_crystal": {"+1/0": 0.57, "0/−1": 1.56}, "window": [0.37, 1.59], "at_the_core": {"0/−1": 0.72}, "binding_eV_with_the_Fermi_level_at_the_window's_ends": [0.35, 1.37]}}, "by_place": {"about": "r²SCAN's binding at each unlike place that it relaxed, with the charge 0 there and in the perfect crystal. ", "columns": ["x from the core's middle (Å)", "y", "the clean site's volume (% over the crystal's)", "nearest atoms", "binding (eV)"], "rows": [[0.0, -3.4, 18.0, "4 P at 2.47–2.58 Å", 0.54], [2.7, -0.9, 7.6, "4 P at 2.40–2.56 Å", 0.43], [-5.3, 1.7, 0.0, "4 P at 2.36–2.48 Å", 0.41], [6.6, -0.9, 2.2, "4 P at 2.39–2.53 Å", 0.37], [-9.1, 1.7, 1.0, "4 P at 2.38–2.51 Å", 0.31], [9.5, 7.3, 0.0, "4 P at 2.39–2.44 Å", 0.06, "between the dislocations"], [0.0, 5.2, -8.8, "4 P at 2.34–2.35 Å", -0.18]]}, "structures_in_r²SCAN": {"about": "Of the main states. Atoms are given in Å from the guest, with z along the line, and at the core y normal to {001}. The crystal's nearest neighbours are 2.36 Å apart. A Löwdin charge depends on its basis, and suits only a comparison of the two places.", "clean_core": {"period_ang": 3.86, "in_7.71_ang_of_line": {"rings_of_3_4_5_or_7_atoms": {"5": 4, "7": 4}, "atoms_without_their_four_usual_neighbours": {"P bonded to 3 Ga and 1 P": 4}}, "shortest_and_longest_bonds_ang": {"Ga–P": [2.26, 2.55], "P–P": [2.24, 2.24]}, "least_and_greatest_bond_angle_deg": [94, 128]}, "at_the_core": {"ang_from_the_core's_middle": 3.4, "side": "away from the extra half-plane (stretched)", "clean_site's_Voronoi_volume_percent_over_the_crystal's": 18.0, "clean_site's_neighbours": {"P": 4}, "electron's_potential_energy_at_the_clean_site_over_the_far_atoms'_eV": -0.71, "nearest_atoms": "4 P at 2.50–2.61 Å", "ang_off_its_site": 0.12, "host_atoms_that_moved_over_0.3_bonds": 0, "Lowdin_charge_e": 0.84, "moment_added_to_the_cell_muB": 2.0, "guest's_Hirshfeld_moment_muB": 1.54, "charge_correction_eV": 0.06, "atoms": ["Ti 0.00 0.00 0.00", "P 0.00 -1.59 1.93", "P 0.00 -1.59 -1.93", "P -2.30 1.22 0.00", "P 2.30 1.23 0.00", "Ga 0.00 -0.16 3.83", "Ga 0.00 -0.16 -3.84", "Ga -1.95 -3.02 1.94", "Ga 1.95 -3.03 1.94", "Ga 1.95 -3.02 -1.94", "Ga -1.95 -3.02 -1.94", "Ga 2.63 2.54 1.92", "Ga -2.63 2.54 1.92", "Ga -2.63 2.54 -1.92", "Ga 2.63 2.54 -1.92", "Ga 4.16 -0.24 0.00", "Ga -4.16 -0.24 0.00"]}, "in_the_perfect_crystal": {"nearest_atoms": "4 P at 2.42 Å", "ang_off_its_site": 0.0, "host_atoms_that_moved_over_0.3_bonds": 0, "Lowdin_charge_e": 0.92, "moment_added_to_the_cell_muB": 1.0, "guest's_Hirshfeld_moment_muB": 0.82, "relaxation_volume_from_the_cell's_pressure_ang3": 5.9, "atoms": ["Ti 0.00 0.00 0.00", "P -0.02 2.42 0.00", "P 1.16 -0.82 -1.97", "P 1.16 -0.82 1.97", "P -2.29 -0.79 0.00", "Ga 0.00 0.00 3.86", "Ga 0.00 0.00 -3.86", "Ga 2.23 3.15 0.00", "Ga -2.23 -3.16 0.00", "Ga -1.13 3.18 -1.94", "Ga -1.13 3.18 1.94", "Ga -3.37 0.00 -1.94", "Ga -3.37 0.00 1.94", "Ga 3.37 -0.01 -1.94", "Ga 3.37 -0.01 1.94", "Ga 1.13 -3.17 1.94", "Ga 1.13 -3.17 -1.94"]}}, "notes_on_the_results": {"doubts": ["So whatever happens over about 5 Å from a core may owe more to the cell than to a lone dislocation."]}, "run_times": ["r²SCAN relaxation of the host alone in the dipole's cell, with a search for lower electronic states, in our DFT code (560 atoms): 37 s on one H200.", "a search of a defect's sites and shapes, with the learned potential PET-MAD, 2 runs (560 to 576 atoms): 205 to 363 s each on 16 vCPUs (AMD EPYC 9755).", "r²SCAN relaxation of the defect in the dipole's cell, with a search for lower electronic states, in our DFT code, 13 runs (560 atoms): 74 to 369 s each on one H100.", "relaxations with a learned potential, and not DFT, 6 runs (560 to 576 atoms): 4 to 6 s each on one shared H100.", "HSE06 single point of the defect in the dipole's cell, with a search for lower electronic states, in our DFT code, 3 runs (560 atoms): 123 to 281 s each on one H100.", "HSE06 single point of the host alone in the dipole's cell, with a search for lower electronic states, in our DFT code (560 atoms): 84 s on one H200.", "r²SCAN relaxation of carriers that the clean core traps, in the dipole's cell, with a search for lower electronic states, in our DFT code, 2 runs (560 atoms): 68 to 69 s each on one H200.", "dielectric-dependent r²SCAN hybrid single point of the defect in the dipole's cell, with a search for lower electronic states, in our DFT code (560 atoms): 322 s on one H100.", "dielectric-dependent r²SCAN hybrid single point of the host alone in the dipole's cell, with a search for lower electronic states, in our DFT code (560 atoms): 104 s on one H200.", "r²SCAN relaxation of the host alone in the perfect supercell, with a search for lower electronic states, in our DFT code (576 atoms): 35 s on one H200.", "r²SCAN relaxation of the defect in the perfect supercell, with a search for lower electronic states, in our DFT code, 3 runs (576 atoms): 80 to 112 s each on one H100.", "HSE06 single point of the defect in the perfect supercell, with a search for lower electronic states, in our DFT code, 3 runs (576 atoms): 114 to 627 s each on one H100.", "HSE06 single point of the host alone in the perfect supercell, with a search for lower electronic states, in our DFT code (576 atoms): 79 s on one H200.", "dielectric-dependent r²SCAN hybrid single point of the defect in the perfect supercell, with a search for lower electronic states, in our DFT code (576 atoms): 285 s on one H100.", "dielectric-dependent r²SCAN hybrid single point of the host alone in the perfect supercell, with a search for lower electronic states, in our DFT code (576 atoms): 112 s on one H200."]}